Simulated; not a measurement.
{"formula": "Ca2Ru2O7", "space_group": "Fd-3m", "property": "core-level binding energy in X-ray photoemission", "of": {"line": "Ru 3d5/2"}, "method": {"name": "HSE06 without the valence electrons' spin–orbit coupling, with a core electron taken out of one atom in a supercell of 88 atoms, and the valence electrons relaxed (ΔSCF)", "program": "dft", "known_error": "In our tests without moments, this calculation in HSE06 put 15 measured lines of elements past Ti too low by 0.4 to 2.8 eV, so only differences between one element's crystals should be set against measurements."}, "notes": ["Counted from the valence band's top, an energy tells as much of that top as of the atom's charge, and a spectrum that is counted from the Fermi level would lie higher.", "Whether the hole leaves its atom in the same spin state wasn't checked.", "The energies are the calculation's own, with no measured line to set their scale. In the supercell, the DFT code's search for a lower state of the electrons was off. Satellites, vibrations and surfaces are left out.", "The remaining notes are on the crystal's structure and ground state.", "A real form can lie above another if it is made at high pressure or temperature. DFT can also misrank two forms, as r²SCAN puts rutile above anatase, and hcp Co above bcc.", "r²SCAN can choose the wrong magnetic order, or give one to a crystal that really has none."], "caution": "Some of these results are doubtful; see the notes after them.", "values": {"binding_energy_from_the_valence_band_top_eV": null, "counted_from": "the valence band's top"}, "structure": {"origin_choice": 2, "cell": {"a": 10.196}, "sites": [["Ca", "16c", 0, 0, 0], ["Ru", "16d", 0.5, 0.5, 0.5], ["O", "8a", 0.125, 0.125, 0.125], ["O", "48f", 0.4311, 0.125, 0.125]], "relaxed_in": "r²SCAN", "starting_structure": "a calculated one from the Materials Project"}, "ground_state": {"method": "r²SCAN", "program": "dft", "energy_above_hull_meV_per_atom": 9, "magnetic_order": "antiferromagnetic"}, "notes_on_the_results": {"notes": ["The hole leaves the supercell charged, and the permittivity with which that is corrected for couldn't be calculated. So the energies are too low, by up to about 1.5 eV in a supercell of the usual size, and aren't counted as this crystal's values. The range over the sites needs no such correction.", "These are the figures that aren't counted. Ru 280.45 eV. The same calculation in plain r²SCAN gives 282.13 eV. Part of that difference is the core's own, and alike in all of the element's crystals.", "The spins were started in the crystal's antiferromagnetic order. The calculated moment on Ru, if it is real, would split the line into a multiplet. The hole's spin is lined up with it in the cheaper way, and only that one energy is given.", "The remaining notes are on the crystal's structure and ground state.", "The crystal lies 9 meV per atom above another structure of this formula, one built by analogy with a form of Ca₂Os₂O₇, in space group Ima2.", "In its magnetic order, a distortion shifts atoms by up to 0.05 Å, which is averaged out in the structure that is given.", "Without a U, the gap in r²SCAN of a compound with moments on an open d shell can be several times too narrow.", "The ground state leaves out spin–orbit coupling, which is strong on Ru, and can change or remove the moments, and with them the order and any gap."]}, "run_times": {"this_property": ["HSE06 single point (44 atoms, 16 k-points, spin-polarised): 99 s on 16 vCPUs (AMD EPYC).", "PBEsol+U DFPT permittivity and Born charges with their ground state (44 atoms, 64 k-points, 240-point k-mesh for the field's response in a reduced basis, spin-polarised): 26 min on 32 vCPUs (Intel Xeon).", "HSE06 ΔSCF core-level binding energy from a ground state and a core-hole run (88 atoms, 8 k-points, spin-polarised): 88 min on 32 vCPUs (AMD EPYC).", "r²SCAN single point (44 atoms, 16 k-points, spin-polarised): 39 s on 4 vCPUs (AMD EPYC).", "r²SCAN ΔSCF core-level binding energy from a ground state and a core-hole run (88 atoms, 8 k-points, spin-polarised): 3.4 min on 16 vCPUs (AMD EPYC).", "Together these used 62 vCPU-hours."]}}